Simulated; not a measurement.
{"formula": "FeNi2Cu", "space_group": "P4/mmm", "property": "relaxed structure and formation energy", "method": {"name": "r²SCAN", "program": "dft", "known_error": "On magnetic metals in our tests, it missed measured formation enthalpies by 0.08 eV per atom and volumes by 2% on average. Its competing phases and elements may have used any of our builds. Put on one zero, their energies agreed within 0.13 meV per atom in nine of ten, but about one magnetic run in fifty ended in another state."}, "notes": ["A learned potential took the relaxation's first steps, and DFT finished it. No distortion of lower symmetry was looked for, except any that an order of spins or orbitals brings, so the crystal may be unstable against one.", "The hull is built from a list of measured and predicted phases of these elements, in the same method. Most of those were relaxed by a learned potential and then loosely by DFT, which in a few left the potential's cell as it was.", "In our tests the cohesive energies of 22 transition metals missed by 0.4 eV per atom on average, and a compound carries its elements' errors in proportion.", "The states at the Fermi level are averaged over about 0.1 eV.", "The formation energy is relative to ferromagnetic bcc Fe, ferromagnetic fcc Ni and fcc Cu.", "Our list of phases has no other structure of this formula, so none was compared.", "r²SCAN puts the magnetic metals Cr, Fe and Co too low in energy beside many of their compounds, so one that has been made can seem unstable, most of all where that element is among its competing phases. In our tests, the formation energies of CoSb, Co₂P, Zr₂Co, HfCo₂, FeGe, FeSi and Cr₃Si lay about 0.1 to 0.2 eV per atom above measured ones, but those of Pt's alloys with Cr or Fe (CrPt₃, FePt, FePt₃ and Fe₃Pt) lay about as far below.", "r²SCAN can give a metal moments that are too large, or that the real one lacks, and can choose the wrong order."], "values": {"formation_energy_eV_per_atom": -0.021, "energy_above_hull_meV_per_atom": 70, "cohesive_energy_eV_per_atom": 4.49, "band_gap_eV": 0.0, "states_at_fermi_level_per_eV_per_atom": 0.6, "unenhanced_sommerfeld_coefficient_mJ_per_K2_per_mol_of_atoms": 1.42, "density_g_per_cm3": 8.89, "volume_Å3_per_atom": 11.06, "magnetic_order": "ferromagnetic", "kind_of_order_is_decided_in_this_method": true, "net_moment_μB_per_formula_unit": 4.01, "dimensions_of_bonding": 3, "is_polar": false, "nearest_neighbours_Å": {"Fe–Ni": 2.48, "Ni–Cu": 2.5}, "neighbours": {"Fe": "8 Ni at 2.48 Å and 4 Fe at 2.52 Å [cuboctahedron]", "Ni": "4 Fe at 2.48 Å, 4 Cu at 2.50 Å and 4 Ni at 2.52 Å [cuboctahedron]", "Cu": "8 Ni at 2.50 Å and 4 Cu at 2.52 Å [cuboctahedron]"}, "shortest_distances_of_other_pairs_Å": {"Fe–Cu": 3.47}, "lowest_mixture_of_other_formulas": [{"formula": "FeNi3", "space_group": "Pm-3m", "share_of_atoms": 0.5, "formation_energy_eV_per_atom": -0.13, "structure_is_from": "the Materials Project"}, {"formula": "FeNi", "space_group": "P4/mmm", "share_of_atoms": 0.25, "formation_energy_eV_per_atom": -0.105, "structure_is_from": "the Materials Project"}, {"formula": "Cu", "share_of_atoms": 0.25}], "energy_above_that_mixture_meV_per_atom": 70}, "structure": {"cell": {"a": 2.525, "c": 6.939}, "sites": [["Fe", "1a", 0, 0, 0], ["Ni", "2h", 0.5, 0.5, 0.2488], ["Cu", "1b", 0, 0, 0.5]], "relaxed_in": "r²SCAN", "before_relaxation": {"source": "a calculated one from the Alexandria database", "space_group": "P4/mmm", "cell": {"a": 2.531, "c": 7.048}, "sites": [["Fe", "1a", 0, 0, 0], ["Ni", "2h", 0.5, 0.5, 0.2453], ["Cu", "1b", 0, 0, 0.5]]}}, "run_times": {"relaxation_and_ground_state": ["The learned potential PET-OMat, first guess at the structure, which DFT may not use (4 atoms): 6 s on 4 vCPUs (AMD EPYC).", "r²SCAN single point, 17 runs: from 7 s (4 atoms, 196 k-points, spin-polarised) to 62 s (16 atoms, 196 k-points, spin-polarised, light settings) on 4 vCPUs (Intel Xeon), summing to 5.5 min.", "r²SCAN single point, 4 runs (16 atoms, spin-polarised): from 14 s (192 k-points, light settings) to 69 s (1,352 k-points) on 16 vCPUs, summing to 2.0 min.", "r²SCAN relaxation (4 atoms, 864 k-points, spin-polarised, 6 steps): 26 s on 4 vCPUs (Intel Xeon).", "r²SCAN relaxation, 5 runs (spin-polarised): from 17 s (8 atoms, 432 k-points, 7 steps) to 1.9 min (16 atoms, 1,352 k-points, 5 steps) on 16 vCPUs (Intel Xeon), summing to 3.5 min.", "r²SCAN single point with band energies (4 atoms, 5,408 k-points, bands at 413 k-points, spin-polarised): 14 s on 16 vCPUs (Intel Xeon).", "Together these used 1.9 vCPU-hours."]}}